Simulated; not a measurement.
{"material": "amorphous Sn₄₁Al₃₀Ga₂₉ oxide", "family": "amorphous oxide semiconductors", "design": {"base": "Sn", "second": "Al", "second_percent": 30, "third": "Ga", "third_percent": 29, "fourth": null, "fourth_percent": 0}, "nominal_atomic_percent": {"Al": 11.09, "Ga": 10.72, "O": 63.03, "Sn": 15.16}, "method": "The learned potential PET-MAD-S 1.6 cooled 6 melts of about 100 atoms (starting temperature 3400 to 4100 K) at 76 to 90 K/ps, with its pressure corrected to DFT's, to 45% of their starting temperature, and then to 300 K in a few ps. r²SCAN+rVV10 then relaxed each glass's atoms and volume at 0 K. Springs kept the hot anions from pairing. So fast a quench leaves more disorder than a real glass has, and the composition may really crystallise or unmix. VASP then calculated the cells in r²SCAN+rVV10 at one k-point, without spin. A cell counts as relaxed if no force is over 0.15 eV/Å. A learned potential proposes how the ions follow a strain or a field, and directions in which it slides are pinned. That can leave one cell's modulus a fifth too high. The moduli are Voigt's averages, an upper bound. Neighbours are counted within 1.32 times the cation's usual distance to its three nearest anions, and their means are over the cations. The mean bond length averages each kind of bond's median. The formation energy is from the elements' crystals and molecules, whose runs had their own cutoff and k-meshes, with no correction. The electrons' responses are plain r²SCAN's. The spectrum is of independent electrons on a finer mesh, with the empty bands raised by HSE06's shift. Tauc's line is fitted where α is 30,000 to 200,000 per cm, and no gap is given where it ends well below the cells' lowest transitions. The index is at 633 nm, from ε∞ in a finite field, with that spectrum's dispersion.", "check_against_measurements": {"summary": "Against measurements on dense films and bulk glasses of oxides and oxynitrides, this method's mean error, and its root-mean-square error in a change, were: density 1% low and 5% (45 cases); Young's modulus 18% low and 21% (29 cases); index 1% high and 3% (34 cases); dielectric constant κ 3% low and 37% (76 cases); Tauc gap 13% low and 23% (31 cases, and 1 with no value). Over amorphous materials of all sorts, they were 1% high and 2% for 50 bond lengths, and 1% high and 13% for 53 coordination numbers. No formation energy or thermal conductivity was compared.", "properties": {"density": {"bar": "met", "least_change_taken_as_resolved": "12%"}, "Young's modulus": {"bar": "missed, with an error in a change of 21% (23% among films), against a bar of 11% and 64% for predicting no change", "least_change_taken_as_resolved": "26%"}, "refractive index": {"bar": "missed, with an error in a change of 4.1% among films, against a bar of 3.5% and 19% for predicting no change", "least_change_taken_as_resolved": "7%"}, "dielectric constant κ": {"bar": "missed, with an error in a change of 37% (45% among films), against a bar of 15% and 90% for predicting no change", "least_change_taken_as_resolved": "57%"}, "mean bond length": {"bar": "missed, with an error in a change of 2.7% among films, against a bar of 2% and 22% for predicting no change", "least_change_taken_as_resolved": "4%"}, "mean coordination number": {"bar": "missed, with an error in a change of 13% (15% among films), against a bar of 10% and 69% for predicting no change", "least_change_taken_as_resolved": "17%"}}}, "density_g_per_cm3": {"mean": 5.388, "standard_error": 0.043, "cells": 6}, "youngs_modulus_gpa": {"mean": 136.84, "standard_error": 3.629, "cells": 6}, "refractive_index": {"mean": 1.911, "standard_error": 0.011, "cells": 4}, "static_dielectric_constant": {"mean": 12.026, "standard_error": 0.386, "cells": 4}, "mean_coordination": {"mean": 5.202, "standard_error": 0.037, "cells": 6}, "mean_bond_length_angstrom": {"mean": 1.96, "standard_error": 0.003, "cells": 6}, "formation_energy_ev_per_atom": {"mean": -2.211, "standard_error": 0.009, "cells": 6}, "reuss_lower_bound_on_youngs_modulus_gpa": 128.866, "neighbours": {"Al": {"O": {"number": 4.672, "median_distance_angstrom": 1.822}}, "Ga": {"O": {"number": 4.769, "median_distance_angstrom": 1.907}}, "O": {"Al": {"number": 0.824, "median_distance_angstrom": 1.822}, "Ga": {"number": 0.816, "median_distance_angstrom": 1.907}, "Sn": {"number": 1.413, "median_distance_angstrom": 2.07}}, "Sn": {"O": {"number": 5.901, "median_distance_angstrom": 2.07}}}, "notes_on_the_results": {"remarks": ["HSE06's highest filled and lowest empty levels at Γ, which may be a defect's, lie 2.86, 3.20, 2.88, 3.19 eV apart in the cells. It puts the six levels on each side of the gap 1.16 eV further apart, on average, than r²SCAN does.", "No Tauc gap is given, since the fitted line ends below the cells' lowest transitions.", "The cells' own indices are 1.913, 1.898, 1.940, 1.890, and those cells' mean density is 5.372 g/cm³."]}, "run_times": ["melt and quench on the learned potential PET-MAD-S 1.6 (with VASP's single points, to correct its pressure), 6 runs (100 to 103 atoms): 2,256 to 6,152 s each on 16 vCPUs (AMD EPYC, Intel Xeon).", "r²SCAN+rVV10 relaxation in VASP, 6 runs (100 to 103 atoms): 622 to 1,260 s each on 16 vCPUs (AMD EPYC, Intel Xeon).", "r²SCAN response to a field in VASP, 4 runs (100 to 103 atoms): 1,522 to 3,591 s each on 16 vCPUs (AMD EPYC, Intel Xeon).", "r²SCAN+rVV10 force constants in VASP, 4 runs (100 to 103 atoms): 1,262 to 1,665 s each on 16 vCPUs (AMD EPYC, Intel Xeon).", "r²SCAN+rVV10 elastic constants in VASP, 6 runs (100 to 103 atoms): 1,824 to 3,226 s each on 16 vCPUs (AMD EPYC, Intel Xeon).", "HSE06 levels in VASP, 4 runs (100 to 103 atoms): 186 to 293 s each on 16 vCPUs (AMD EPYC, Intel Xeon).", "r²SCAN optical spectrum in VASP, 4 runs (100 to 103 atoms): 1,367 to 2,329 s each on 16 vCPUs (AMD EPYC, Intel Xeon)."]}